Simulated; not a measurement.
{"formula": "BaY4Al5", "space_group": "P4/mmm", "property": "optical response and colour of a metal", "method": {"name": "r²SCAN", "program": "dft", "known_error": "In our tests on 21 metals, its reflectance near 633 nm missed the measured one by 4 percentage points in the median, but by 19 to 28 in copper, TiN and AuAl₂, and in an earlier test by 38 in VN."}, "notes": ["The spectrum is that of independent particles, without local fields or spin–orbit coupling. The free electrons' damping isn't calculated, but taken as 0.1 eV. The transitions between bands are smeared by 0.1 eV, and their lifetimes, which would smooth peaks and dips, are left out.", "A reflectance is a flat surface's at normal incidence, and the colour is that of its mirror reflection in daylight. They and ε are means over polarisations. The film is free-standing and has that mean ε, and the sunlight is AM1.5G. The sphere is far smaller than the wavelength, and a value for a range is a mean over photon energy.", "The lowest plasmon is taken as the first energy at which ε₁ rises through zero with an ε₂ under 2, or under 5 if that zero is sharp. The strongest peak of energy loss can lie far higher. Over 8 eV ε₁ often grazes zero, so the plasmon can be many eV wide, and another zero could have counted. Its energy hasn't been tested against measurement."], "values": {"unscreened_plasma_energy_of_free_electrons_eV": 3.33, "least_unscreened_plasma_energy_over_polarisations_eV": 1.98, "polarisation_of_plasmon_and_onset": "across c", "lowest_plasmon_eV": 12.33, "interband_onset_eV": null, "reflectance_percent": {"450 nm": 57, "550 nm": 59, "633 nm": 60, "650 nm": 60}, "permittivity_at_633_nm": {"ε1": -2.3, "ε2": 27}, "interband_ε2": {"0.5 eV": 32, "0.75 eV": 17, "1 eV": 23, "1.25 eV": 27, "1.5 eV": 34, "2 eV": 26, "3 eV": 14, "5 eV": 4.3}, "plasmonic_quality_−ε1/ε2_at_633_nm": 0.09, "colour_CIELAB": {"L*": 82, "a*": -1, "b*": 1, "C*": 1}, "sunlight_absorbed_by_an_opaque_piece_percent": 42, "daylight_through_a_10_nm_film_percent": 19, "width_of_hyperbolic_range_eV": 0.0, "absorption_of_a_small_sphere_in_water_um2_per_um3": {"400 to 700 nm": 14, "700 to 1350 nm": 3.7}, "mean_interband_ε2_from_800_to_2500_nm": 26}, "structure": {"cell": {"a": 3.696, "c": 18.595}, "sites": [["Ba", "1a", 0, 0, 0], ["Y", "2g", 0, 0, 0.2173], ["Y", "2g", 0, 0, 0.4056], ["Al", "1d", 0.5, 0.5, 0.5], ["Al", "2h", 0.5, 0.5, 0.1306], ["Al", "2h", 0.5, 0.5, 0.3111]], "relaxed_in": "r²SCAN", "starting_structure": "a guess, made by putting other elements into a known structure and scaling its cell"}, "ground_state": {"method": "r²SCAN", "program": "dft", "energy_above_hull_meV_per_atom": 105, "magnetic_order": "none"}, "notes_on_the_results": {"notes": ["The free electrons' plasma energy is 3.33 eV (3.8 across c and 2.0 along c). The plasmon is given for light polarised across c, where the crystal conducts best. That polarisation's ε₁ first rises through zero at 0.71 eV, but with an ε₂ of 18 that is too damped to count as a plasmon. The lowest zero that is sharp, or has little loss, is the plasmon at 12.33 eV.", "Up to 8 eV, the mean ε₂ of the transitions between bands has a local peak of 35 at 1.6 eV. For light polarised across c, the ε₂ of the transitions between bands is already over 1 at 0.3 eV, the lowest energy that is looked at, so no onset is given. A clear window, in which it stays under 1 just above the plasmon, is looked for only where the plasmon lies under 5 eV.", "At 633 nm, by axis, ε is −4.6 + 26i across c and 2.4 + 29i along c. Depending on the polarisation, it reflects 61% across c and 58% along c, a contrast of 3 points.", "The absorption of a small sphere of it in water has no strong, clear peak between 0.5 and 5 eV, but rises to 117 μm² per μm³ by 5 eV. The sphere's plasmon needs ε₁ near −3.5 and a small ε₂.", "From 1.74 eV to 2.02 eV, ε₁ is negative for one polarisation and positive for another, and that is the widest of several such stretches. But to count as hyperbolic it has to be larger in size than ε₂ in both, and no such range is 0.05 eV wide. Within that stretch it comes nearest at 1.88 eV, where ε is −4.4 + 28i across c and 3.5 + 27i along c."]}, "run_times": {"this_property": ["r²SCAN single point with independent-particle optics (10 atoms, 288 k-points, 134 bands, k·p interpolation between the k-points): 1.9 min on 4 vCPUs (AMD EPYC)."]}}